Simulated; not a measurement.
{"formula": "Be3(AsO4)2·2H2O", "space_group": "C2/c", "property": "large polarons", "method": {"name": "r²SCAN, by Fröhlich's model and Feynman's solution of it, from the band masses, the Born charges and the vibrations at Γ", "program": "dft", "known_error": "In our tests on six simple semiconductors and halides, the electrons' coupling lay within 20% of the value that follows from measurements in five (listed by Devreese, arXiv:cond-mat/0004497) and was half of it in CuCl (whose measured phonon we took from memory), and holes, edges of d or f bands and compounds of Pb, Bi or Po weren't tested."}, "notes": ["Spin–orbit coupling is left out. Where an edge is made of the levels of As, other than s levels, it can change that carrier's mass severalfold, and the other values change with the mass.", "Masses are in electron masses, at the polar phonons' energy from each band edge, and α is the Fröhlich coupling. The model leaves out short-range forces, which can trap a carrier whatever its α.", "Here k is in the reciprocal vectors of the cell that is given.", "The remaining notes are on the crystal's structure and ground state.", "The gap in r²SCAN is typically 20 to 30% too narrow, by our tests."], "structure": {"cell": {"a": 16.351, "b": 4.655, "c": 9.877, "beta": 93.78}, "sites": [["Be", "4e", 0, 0.1916, 0.25], ["Be", "8f", 0.2472, 0.0543, 0.1611], ["H", "8f", 0.0647, 0.3983, 0.6909], ["H", "8f", 0.0935, 0.3316, 0.1052], ["As", "8f", 0.1545, 0.0522, 0.4018], ["O", "8f", 0.0479, 0.418, 0.1519], ["O", "8f", 0.0609, 0.0224, 0.8337], ["O", "8f", 0.1645, 0.0751, 0.0606], ["O", "8f", 0.1764, 0.4024, 0.3995], ["O", "8f", 0.2244, 0.1108, 0.8021]], "relaxed_in": "r²SCAN", "starting_structure": "a measured one from the Crystallography Open Database"}, "values": {"electron_frohlich_coupling": 2.27, "electron_polaron_binding_meV": 183, "electron_polaron_mass_m_e": 0.89, "hole_frohlich_coupling": 5.61, "hole_polaron_binding_meV": null, "hole_polaron_mass_m_e": null, "mean_longitudinal_polar_phonon_meV": 78}, "ground_state": {"method": "r²SCAN", "program": "dft", "energy_above_hull_meV_per_atom": 0, "magnetic_order": "none"}, "notes_on_the_results": {"notes": ["ε∞ is 2.62 and ε₀ is 6.04, and 1/ε∞ − 1/ε₀, as a mean over directions, is 0.215. The longitudinal polar modes that screen most lie between 22 and 128 meV. One mean stands for them only roughly.", "Electrons, at Γ: the conductivity mass is 0.57, and α uses ⟨√m⟩² = 0.55. Summed over the polar modes, α is 2.27, and with a mean phonon of 78 meV the length √(ħ/2mω) is 9.4 Å. The polaron is bound by 183 meV, and its mass is 0.89.", "Holes, at Γ: the conductivity mass is 3.9, and α uses ⟨√m⟩² = 3.3. Summed over the polar modes, α is 5.61, and with a mean phonon of 78 meV the length √(ħ/2mω) is 3.8 Å. The polaron is bound by 481 meV, and its mass is 28. With the band's anisotropy, the coupling adds to the polaron's mass, to first order, as α = 6.69 would in a round band. By direction and band, the masses run from about 1.5 to 12 or more, so one mass stands for them only roughly. The polaron's binding and mass count as no value, since so strongly coupled a carrier may well trap itself and hop, which a large polaron's model doesn't describe. Many carriers would lie further from the edge than the band was followed, so the conductivity mass and the polaron's mass are rough. Another valley at a point near k = (0.18, 0.53, −0.23), 0.10 eV further from the gap, is left out.", "Each band within 0.12 eV of an edge is calculated out to 0.4 Å⁻¹ from it, and interpolated smoothly between the calculated directions. The conductivity mass is from the carriers' mean squared speed in those bands, by Boltzmann's weights. Their kT is set to two fifths of the phonons' energy, so that a parabolic band's current would be carried at that energy.", "For the coupling and the range of masses, a band is taken as a parabola in each direction, which understates α and the polaron's mass where it flattens further out. Where it doesn't reach the phonons' energy, the parabola is fitted where it comes nearest to that, and is rough. In the coupling, a split-off band counts by its Boltzmann factor at 300 K, or is left out if it's over 0.04 eV away and flat in some direction. A polaron's mass is the conductivity mass times the factor that Feynman's whole solution gives for the ellipsoid that best fits its band."]}, "run_times": {"this_property": ["r²SCAN DFPT Γ-point phonons, permittivity and Born charges with their ground state (38 atoms, 30 k-points, further k-points of its own for the field's response): 2.4 min on 16 vCPUs (Intel Xeon).", "r²SCAN single point with band energies, 4 runs (38 atoms, 30 k-points): from 7 s (bands at 30 k-points) to 15 s (bands at 105 k-points) on 16 vCPUs, summing to 38 s.", "Together these used 48 vCPU-minutes."]}}